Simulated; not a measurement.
{"formula": "NaBaScSi2O7", "space_group": "P2_1/m", "property": "Bader charges", "method": {"name": "r²SCAN, with Bader's analysis of the density", "program": "our DFT code", "known_error": "In our tests on over 100 crystals, our DFT code's and VASP's mean charges of an element differed by 0.01 e in the median, and by about 0.3 e at most, in perchlorates, where our DFT code's match a calculation with all the electrons."}, "notes": ["Sites are numbered by element in the order of the structure's list, and are given only where an element's atoms differ by 0.05 e or more.", "A Bader charge is not an oxidation state: in a salt it's usually smaller, and in an alloy it also counts how the atoms share the space.", "Our own script averages the atoms' charges, and gives any maximum of the density on a bond between two like atoms of a non-metal or metalloid to those atoms.", "The remaining notes are on the crystal's structure and ground state.", "The gap in r²SCAN is typically 20 to 30% too narrow, by our tests."], "structure": {"cell": {"a": 6.84, "b": 5.637, "c": 8.822, "beta": 109.45}, "sites": [["Na", "2e", 0.2285, 0.25, 0.0042], ["Ba", "2e", 0.206, 0.25, 0.5343], ["Sc", "2e", 0.8001, 0.25, 0.7335], ["Si", "2e", 0.5522, 0.25, 0.3193], ["Si", "2e", 0.8584, 0.25, 0.1562], ["O", "2e", 0.6129, 0.25, 0.1515], ["O", "2e", 0.763, 0.25, 0.4752], ["O", "2e", 0.8645, 0.25, 0.9757], ["O", "4f", 0.036, 0.5092, 0.7489], ["O", "4f", 0.4183, 0.0139, 0.3146]], "relaxed_in": "r²SCAN", "starting_structure": "a measured one from the Crystallography Open Database"}, "values": {"mean_charges_e": {"Na": 0.9, "Ba": 1.63, "Sc": 2.17, "Si": 3.31, "O": -1.62}, "charges_of_unlike_sites_e": {"O1": -1.71, "O2": -1.6, "O3": -1.6, "O4": -1.61, "O5": -1.59}, "mean_basin_volumes_Å3": {"Na": 9.5, "Ba": 22.8, "Sc": 8.3, "Si": 2.8, "O": 16.1}}, "ground_state": {"method": "r²SCAN", "program": "our DFT code", "energy_above_hull_meV_per_atom": 0, "magnetic_order": "none"}, "run_times": {"this_property": ["Our DFT code, r²SCAN single point with Bader charges (24 atoms, 120 k-points): 17 s on 16 vCPUs (AMD EPYC)."]}}